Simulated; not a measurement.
{"material": "Pd₂Si on Ga₂AsP(110)", "family": "semiconductors under one contact", "design": {"semiconductor": "Ga2AsP", "face": "(110)", "contact": "Pd2Si"}, "name": "Pd₂Si on Ga₂AsP(110)", "semiconductor": "Ga2AsP", "semiconductor_face": "(110)", "contact": "Pd2Si", "contact_structure": "Fe₂P type", "contact_space_group": "P-62m", "spin": "none, so any magnetic order is left out", "terminating_element": null, "segregated_element": null, "method": "Periodic cells of alternating semiconductor and contact, each with two interfaces and its own orientation of the contact, which takes the strain. The learned potential PET-MAD chose each cell's endings and arrangement. Our DFT code then relaxed all but the semiconductor's middle in r²SCAN (PAW, 480 eV). A barrier joins r²SCAN's Fermi level to the bulk's HSE06 band edges through the electrostatic potential in that middle, with spin–orbit coupling in the valence edge. It and the interface energy are means of the cell's two interfaces. The interface energy is against the bulk semiconductor and the strained contact, whose strain energy is the learned potential's, at the chemical potentials given, which are in the middle of any range that is left free, and against the pure element for any added atoms. That with no reservoir has each cell at the potentials that favour it least, of those that the two crystals allow with the difference between the two mixed elements held as given. A relaxation has settled once its forces are under 0.12 eV/Å and the next step promises under 0.03 eV, or once they are under 0.35 eV/Å and two steps have gained under 0.03 eV.", "check_against_measurements": {"summary": "The calculated electron barriers were compared with 84 published values, for cleanly laid metals and a few silicides on 16 semiconductors, and their difference between two semiconductors under one contact was 0.42 eV off (root mean square), or 0.38 eV without two partly finished cases. Diamond, SiC, GaN and ZnO were then set aside, as their barriers had been 0.6 to 1.2 eV off in separate checks of changing the contact, and on the other eleven it was 0.30 eV off, against 0.58 eV for predicting none, with barriers that were 0.16 eV too low on average, and nearly 0.4 eV on ZnS, ZnTe and CdTe. The difference between two contacts on one III–V crystal was worse than predicting none, and so was that between two nitrides or other such compounds on Si or Ge. On Ge, counting a later comparison, six of the seven contacts that were calculated under 0.35 eV measure 0.49 to 0.60. The ordered alloys, InAs, GaSb, AlSb, AlP, BP, BAs, BeTe, CdSe, the polar faces of CdS, compound contacts on any of these but Si and Ge, hole barriers, interface energies and the effect of changing the face are unchecked.", "properties": {"electron barrier": {"bar": "missed, with an error in a change of 0.42 eV, against a bar of 0.40 and 1.50 for predicting no change, once two partly finished cases are counted", "least_change_taken_as_resolved": "0.45 eV"}}, "failed": {"a barrier's change between two contacts on one III–V crystal": "an error in a change of 0.22 eV, against a bar of 0.40 and 0.17 for predicting no change", "a barrier's change between two nitrides or other such compounds on Si or Ge": "an error in a change of 0.36 eV, against a bar of 0.40 and 0.26 for predicting no change"}}, "notes": ["arsenic's chemical potential is against its layers as r²SCAN relaxed them, which lie much further apart than in grey arsenic", "every interface is clean and at 0 K; the search lets the outer 3 to 4 Å of each crystal mix, which for a reactive metal can take up most or all of the contact, as that may be only 11 Å thick", "the search is short and can miss the lowest arrangement, and the barriers have no image lowering or band bending", "the k-mesh is shifted to leave out the zone's centre, so states at a band's very edge aren't sampled; a negative barrier means that the Fermi level lies in the band, and its size is rough", "VASP supplied the band edges' small steps from the k-mesh to the true extrema, and the spin–orbit shift", "the two mixed elements' chemical potentials differ as the energies of formation of GaAs and GaP do, or as nearly as the contact allows", "Ga₂AsP is an ordered crystal, which stands for the alloy with equal parts"], "caution": "Some of these results are doubtful; see the notes after them.", "electron_barrier_eV": 1.2, "hole_barrier_eV": 0.61, "hse06_band_gap_eV": 1.81, "interface_energy_J_per_m2": 1.07, "interface_energy_with_no_reservoir_J_per_m2": 1.49, "values_are": "means over the cells", "cells_without_a_result": 0, "barrier_standard_error_eV": 0.08, "barrier_standard_error_is": "from the 0.14 eV by which such a contact's cells usually scatter", "chemical_potentials_against_the_elements_eV": {"Ga": -0.44, "As": -0.44, "P": -0.59, "Pd": -0.52, "Si": -1.04}, "cells": [{"contact_face": "(10-10)", "contact_strains_percent": [1.1, -4.5], "area_angstrom2": 109.3, "formula": "As33Ga65P30Pd76Si35", "electron_barrier_eV": 1.18, "hole_barrier_eV": 0.62, "interface_energy_J_per_m2": 1.11, "rough_electron_barriers_at_the_semiconductors_upper_and_lower_faces_from_the_field_in_its_middle_eV": [1.26, 1.1], "k_mesh": [4, 2, 1], "largest_force_eV_per_angstrom": 0.076, "relaxation_settled": true, "thickest_mixed_layer_angstrom": 0.6, "contact_atoms": 111, "contact_atoms_over_3.6_angstrom_from_the_semiconductors": 75, "structure_from_the_learned_potential": {"lattice_angstrom": [[-7.861, 5.561, 0.0], [-3.93, -11.122, 0.0], [-1.001, -1.403, 39.48]], "species": ["Pd", "Pd", "Pd", "Pd", "Pd", "Si", "Si", "Si", "Si", "Si", "Pd", "Pd", "Pd", "Pd", "Pd", "Pd", "Pd", "Si", "Si", "Pd", "Pd", "Si", "Pd", "Si", "Pd", "Pd", "Pd", "Pd", "Pd", "Si", "Pd", "Ga", "Ga", "As", "As", "Ga", "As", "As", "Ga", "Ga", "As", "P", "P", "P", "P", "Ga", "P", "Ga", "Ga", "Ga", "Ga", "Ga", "Ga", "Ga", "Ga", "Ga", "As", "As", "As", "As", "As", "Ga", "P", "Ga", "P", "Ga", "P", "Ga", "P", "Ga", "P", "As", "Ga", "As", "Ga", "As", "Ga", "As", "Ga", "As", "Ga", "Ga", "P", "Ga", "P", "Ga", "P", "Ga", "P", "Ga", "P", "As", "Ga", "As", "Ga", "As", "Ga", "As", "Ga", "As", "Ga", "Ga", "P", "Ga", "P", "Ga", "P", "Ga", "P", "Ga", "P", "As", "Ga", "As", "Ga", "As", "Ga", "As", "Ga", "As", "Ga", "Ga", "P", "Ga", "P", "Ga", "P", "Ga", "P", "Ga", "P", "As", "As", "As", "As", "As", "Ga", "Ga", "Ga", "Ga", "Ga", "Ga", "Ga", "Ga", "Ga", "P", "P", "P", "P", "Ga", "P", "Ga", "As", "Pd", "As", "As", "Ga", "Ga", "Ga", "Ga", "Pd", "Pd", "Pd", "Pd", "Si", "Pd", "Pd", "Si", "Pd", "Pd", "Pd", "Si", "Pd", "Pd", "Si", "Si", "Pd", "Pd", "Pd", "Pd", "Pd", "Pd", "Pd", "Pd", "Si", "Si", "Si", "Si", "Si", "Pd", "Pd", "Pd", "Pd", "Pd", "Pd", "Pd", "Pd", "Pd", "Pd", "Si", "Si", "Si", "Si", "Si", "Pd", "Pd", "Pd", "Pd", "Pd", "Pd", "Pd", "Pd", "Pd", "Pd", "Si", "Si", "Si", "Si", "Si", "Pd", "Pd", "Pd", "Pd", "Pd", "Pd", "Pd", "Pd", "Pd", "Pd", "Si", "Si", "Si", "Si", "Si", "Pd", "Pd", "Pd", "Pd", "Pd"], "cartesian_positions_angstrom": [[-3.049, -5.409, -16.354], [-3.922, -2.03, -16.357], [-10.318, -3.023, -16.342], [-4.602, 1.322, -16.183], [-9.374, -6.348, -16.196], [-2.501, 0.014, -15.976], [-1.587, -3.521, -15.939], [-7.278, -7.591, -15.927], [-8.785, -1.065, -15.926], [-8.034, -4.251, -15.832], [-4.073, -10.735, -15.711], [-5.59, -4.175, -15.619], [-6.473, -0.694, -15.532], [-4.956, -7.16, -15.606], [-7.155, 2.559, -15.561], [-1.521, -1.635, -14.447], [-2.348, 1.918, -14.352], [-3.862, -8.832, -14.289], [-5.108, -2.32, -14.226], [-7.044, -5.838, -14.064], [-3.201, -3.815, -14.046], [-6.938, 4.492, -14.064], [-10.306, -1.375, -13.998], [-6.002, 1.066, -13.937], [-4.91, 3.14, -13.957], [-4.022, -0.276, -13.955], [-9.659, -4.491, -13.941], [-7.404, -2.818, -13.837], [-8.361, 0.686, -13.842], [-4.621, -5.66, -13.759], [-0.471, 0.543, -12.799], [-2.04, -3.096, -11.948], [-9.661, -2.902, -11.923], [-7.968, -1.06, -11.971], [-7.682, -6.944, -11.888], [-5.82, -8.555, -11.844], [-3.949, -6.91, -11.766], [-3.859, -1.355, -11.75], [-5.774, 2.687, -11.638], [-5.976, -2.563, -11.632], [-7.884, 3.906, -11.689], [-9.821, -4.157, -9.886], [-5.933, -4.133, -9.859], [-1.937, 1.375, -9.789], [-1.963, -4.164, -9.804], [-7.875, -5.504, -9.876], [-5.864, 1.34, -9.752], [-7.852, 5.608, -9.882], [-3.928, -5.446, -9.825], [-3.885, 0.052, -9.768], [-7.876, 0.056, -9.781], [-9.836, -2.832, -7.887], [-5.894, -2.846, -7.847], [-5.889, -8.381, -7.846], [-1.945, -2.812, -7.846], [-5.887, 2.747, -7.828], [-7.856, -6.942, -7.892], [-3.935, -6.938, -7.886], [-7.841, 4.185, -7.876], [-7.858, -1.415, -7.858], [-3.927, -1.414, -7.84], [-7.866, -5.517, -5.906], [-5.891, 1.385, -5.887], [-7.859, 0.045, -5.894], [-9.83, -4.166, -5.91], [-3.921, -5.521, -5.901], [-1.966, 1.391, -5.89], [-3.926, 0.045, -5.889], [-5.894, -4.185, -5.892], [-3.93, -11.076, -5.899], [-1.958, -4.173, -5.896], [-7.861, -6.951, -3.931], [-5.896, 2.732, -3.931], [-7.861, -1.39, -3.931], [-9.826, -2.83, -3.931], [-3.93, -6.951, -3.931], [-5.896, -8.391, -3.931], [-3.93, -1.39, -3.931], [-5.896, -2.83, -3.931], [-7.861, 4.171, -3.931], [-1.965, -2.83, -3.931], [-7.861, -5.512, -1.965], [-5.896, 1.39, -1.965], [-7.861, 0.049, -1.965], [-9.826, -4.171, -1.965], [-3.93, -5.512, -1.965], [-1.965, 1.39, -1.965], [-3.93, 0.049, -1.965], [-5.896, -4.171, -1.965], [-3.93, -11.073, -1.965], [-1.965, -4.171, -1.965], [-7.861, -6.951, 0.0], [-5.896, 2.732, 0.0], [-7.861, -1.39, 0.0], [-9.826, -2.83, 0.0], [-3.93, -6.951, 0.0], [-5.896, -8.391, 0.0], [-3.93, -1.39, 0.0], [-5.896, -2.83, 0.0], [-7.861, 4.171, 0.0], [-1.965, -2.83, 0.0], [-7.861, -5.512, 1.965], [-5.896, 1.39, 1.965], [-7.861, 0.049, 1.965], [-9.826, -4.171, 1.965], [-3.93, -5.512, 1.965], [-1.965, 1.39, 1.965], [-3.93, 0.049, 1.965], [-5.896, -4.171, 1.965], [-3.93, -11.073, 1.965], [-1.965, -4.171, 1.965], [-7.861, -6.951, 3.931], [-5.896, 2.732, 3.931], [-7.861, -1.39, 3.931], [-9.826, -2.83, 3.931], [-3.93, -6.951, 3.931], [-5.896, -8.391, 3.931], [-3.93, -1.39, 3.931], [-5.896, -2.83, 3.931], [-7.861, 4.171, 3.931], [-1.965, -2.83, 3.931], [-7.852, -5.527, 5.912], [-5.907, 1.4, 5.901], [-7.868, 0.041, 5.898], [-9.824, -4.202, 5.893], [-3.919, -5.502, 5.872], [-1.984, 1.388, 5.897], [-3.939, 0.051, 5.885], [-5.891, -4.179, 5.876], [-3.953, -11.09, 5.93], [-1.96, -4.159, 5.91], [-3.932, -7.05, 7.75], [-3.943, -1.396, 7.846], [-7.864, -1.406, 7.862], [-7.853, -6.933, 7.916], [-7.882, 4.216, 7.961], [-5.907, 2.805, 7.826], [-5.903, -2.844, 7.841], [-1.954, -2.807, 7.885], [-9.825, -2.879, 7.862], [-5.916, -8.42, 7.883], [-3.943, -5.601, 9.624], [-3.864, 0.181, 9.67], [-7.848, -5.451, 9.849], [-7.788, 0.083, 9.8], [-5.837, -4.201, 9.799], [-1.993, -4.254, 9.813], [-5.877, 1.532, 9.821], [-9.921, -4.2, 9.862], [-0.165, -0.04, 10.096], [-1.959, 1.546, 9.935], [-6.829, 3.24, 11.519], [-7.605, -1.514, 11.62], [-5.476, -2.921, 11.692], [-3.701, -1.061, 11.789], [-3.903, -6.792, 11.877], [-2.942, -3.506, 11.898], [-9.631, -2.93, 11.854], [-4.383, 2.107, 11.992], [-8.938, -6.129, 12.079], [-5.891, -8.43, 12.108], [-6.588, -5.506, 12.312], [-1.148, -1.24, 12.258], [-8.401, 1.417, 12.459], [-0.901, 0.803, 13.466], [-4.176, -4.971, 13.64], [-3.247, 0.547, 13.678], [-7.201, -0.382, 13.707], [-3.428, -8.494, 13.774], [-10.654, -6.054, 13.868], [-5.92, 1.617, 13.904], [-6.252, -3.59, 13.886], [-5.061, -1.474, 13.937], [-8.682, -4.1, 13.94], [-5.551, -6.965, 14.02], [-7.959, 3.038, 14.14], [-7.974, -7.424, 14.172], [-9.614, -0.763, 14.031], [-2.495, -2.897, 14.366], [-7.436, -2.088, 15.416], [-5.81, -8.929, 15.391], [-1.243, -0.729, 15.409], [-6.679, -5.358, 15.47], [-8.222, 1.07, 15.5], [-4.279, 1.852, 15.809], [-9.053, -5.859, 15.791], [-3.564, -1.196, 15.837], [-9.778, -2.49, 15.759], [-2.712, -4.822, 15.785], [-4.192, -6.744, 16.042], [-4.825, -3.413, 16.055], [-11.131, -4.483, 16.194], [-5.758, -0.067, 16.288], [-6.638, 3.278, 16.16], [-7.203, -7.296, 17.386], [-8.244, -3.934, 17.33], [-2.702, 0.53, 17.438], [-8.664, -0.699, 17.557], [-1.75, -2.81, 17.36], [-5.079, -8.599, 17.704], [-5.831, -5.161, 17.734], [-0.379, -0.753, 17.71], [-6.579, -2.107, 17.765], [-7.43, 1.453, 17.769], [-10.637, -2.56, 18.09], [-3.44, -4.948, 18.075], [-9.792, -6.096, 18.119], [-4.284, -1.62, 18.142], [-5.133, 1.892, 18.142], [-6.541, -8.902, 19.642], [-7.357, -5.466, 19.604], [-1.846, -1.073, 19.638], [-8.015, -2.348, 19.718], [-8.876, 1.143, 19.657], [-2.228, -6.438, 19.681], [-3.049, -3.109, 19.673], [-9.441, -4.203, 19.581], [-3.939, 0.274, 19.645], [-4.659, 3.628, 19.721], [-4.785, -6.806, 19.652], [-5.443, -3.56, 19.716], [-3.976, -10.157, 19.577], [-6.341, -0.172, 19.659], [-7.125, 3.212, 19.8], [-10.532, -2.696, 21.164], [-3.441, -4.949, 21.221], [-9.801, -5.914, 21.257], [-4.266, -1.528, 21.202], [-5.101, 1.767, 21.253], [-5.052, -8.55, 21.53], [-5.817, -5.289, 21.552], [-0.351, -0.755, 21.518], [-6.587, -1.915, 21.646], [-7.415, 1.437, 21.614], [-8.782, -0.646, 21.888], [-1.741, -2.877, 21.881], [-8.016, -3.975, 22.005], [-2.561, 0.564, 21.937], [-7.288, -7.266, 21.799]]}, "structure_relaxed_in_r2scan": {"lattice_angstrom": [[-7.861, 5.561, 0.0], [-3.93, -11.122, 0.0], [-1.075, -1.397, 39.544]], "species": ["Pd", "Pd", "Pd", "Pd", "Pd", "Si", "Si", "Si", "Si", "Si", "Pd", "Pd", "Pd", "Pd", "Pd", "Pd", "Pd", "Si", "Si", "Pd", "Pd", "Si", "Pd", "Si", "Pd", "Pd", "Pd", "Pd", "Pd", "Si", "Pd", "Ga", "Ga", "As", "As", "Ga", "As", "As", "Ga", "Ga", "As", "P", "P", "P", "P", "Ga", "P", "Ga", "Ga", "Ga", "Ga", "Ga", "Ga", "Ga", "Ga", "Ga", "As", "As", "As", "As", "As", "Ga", "P", "Ga", "P", "Ga", "P", "Ga", "P", "Ga", "P", "As", "Ga", "As", "Ga", "As", "Ga", "As", "Ga", "As", "Ga", "Ga", "P", "Ga", "P", "Ga", "P", "Ga", "P", "Ga", "P", "As", "Ga", "As", "Ga", "As", "Ga", "As", "Ga", "As", "Ga", "Ga", "P", "Ga", "P", "Ga", "P", "Ga", "P", "Ga", "P", "As", "Ga", "As", "Ga", "As", "Ga", "As", "Ga", "As", "Ga", "Ga", "P", "Ga", "P", "Ga", "P", "Ga", "P", "Ga", "P", "As", "As", "As", "As", "As", "Ga", "Ga", "Ga", "Ga", "Ga", "Ga", "Ga", "Ga", "Ga", "P", "P", "P", "P", "Ga", "P", "Ga", "As", "Pd", "As", "As", "Ga", "Ga", "Ga", "Ga", "Pd", "Pd", "Pd", "Pd", "Si", "Pd", "Pd", "Si", "Pd", "Pd", "Pd", "Si", "Pd", "Pd", "Si", "Si", "Pd", "Pd", "Pd", "Pd", "Pd", "Pd", "Pd", "Pd", "Si", "Si", "Si", "Si", "Si", "Pd", "Pd", "Pd", "Pd", "Pd", "Pd", "Pd", "Pd", "Pd", "Pd", "Si", "Si", "Si", "Si", "Si", "Pd", "Pd", "Pd", "Pd", "Pd", "Pd", "Pd", "Pd", "Pd", "Pd", "Si", "Si", "Si", "Si", "Si", "Pd", "Pd", "Pd", "Pd", "Pd", "Pd", "Pd", "Pd", "Pd", "Pd", "Si", "Si", "Si", "Si", "Si", "Pd", "Pd", "Pd", "Pd", "Pd"], "cartesian_positions_angstrom": [[-3.02, -5.37, -16.424], [-3.844, -2.043, -16.325], [-10.282, -2.995, -16.426], [-4.52, 1.298, -16.237], [-9.333, -6.365, -16.235], [-2.432, -0.045, -15.954], [-1.47, -3.529, -15.975], [-7.213, -7.556, -15.912], [-8.736, -0.955, -15.99], [-7.923, -4.293, -15.887], [-4.015, -10.754, -15.715], [-5.528, -4.144, -15.618], [-6.362, -0.805, -15.576], [-4.889, -7.118, -15.607], [-7.052, 2.562, -15.572], [-1.429, -1.691, -14.426], [-2.267, 1.896, -14.445], [-3.772, -8.803, -14.381], [-4.924, -2.394, -14.136], [-7.003, -5.831, -14.078], [-3.055, -3.928, -14.058], [-6.845, 4.488, -14.087], [-10.225, -1.332, -14.037], [-5.868, 1.022, -14.051], [-4.845, 3.118, -13.938], [-3.902, -0.282, -13.923], [-9.554, -4.48, -14.038], [-7.27, -2.855, -13.828], [-8.201, 0.579, -13.947], [-4.615, -5.662, -13.724], [-0.287, 0.59, -12.859], [-2.138, -3.027, -11.928], [-9.826, -3.032, -11.968], [-8.078, -1.151, -12.049], [-7.639, -6.969, -11.863], [-5.865, -8.674, -11.874], [-4.0, -6.958, -11.778], [-3.92, -1.305, -11.675], [-5.805, 2.817, -11.609], [-5.999, -2.569, -11.604], [-7.966, 3.956, -11.665], [-9.852, -4.17, -9.857], [-5.956, -4.153, -9.846], [-1.971, 1.38, -9.749], [-2.001, -4.176, -9.826], [-7.903, -5.519, -9.868], [-5.922, 1.373, -9.777], [-7.888, 5.607, -9.838], [-3.953, -5.476, -9.837], [-3.943, 0.1, -9.722], [-7.908, 0.047, -9.851], [-9.847, -2.828, -7.882], [-5.923, -2.844, -7.849], [-5.917, -8.374, -7.832], [-1.972, -2.83, -7.865], [-5.924, 2.739, -7.826], [-7.888, -6.949, -7.884], [-3.958, -6.944, -7.879], [-7.875, 4.175, -7.851], [-7.88, -1.398, -7.889], [-3.953, -1.417, -7.834], [-7.884, -5.516, -5.904], [-5.904, 1.378, -5.884], [-7.874, 0.043, -5.906], [-9.844, -4.163, -5.903], [-3.935, -5.518, -5.902], [-1.98, 1.391, -5.88], [-3.938, 0.043, -5.887], [-5.911, -4.184, -5.89], [-3.944, -11.07, -5.89], [-1.972, -4.173, -5.896], [-7.861, -6.951, -3.931], [-5.896, 2.732, -3.931], [-7.861, -1.39, -3.931], [-9.826, -2.83, -3.931], [-3.93, -6.951, -3.931], [-5.896, -8.391, -3.931], [-3.93, -1.39, -3.931], [-5.896, -2.83, -3.931], [-7.861, 4.171, -3.931], [-1.965, -2.83, -3.931], [-7.861, -5.512, -1.965], [-5.896, 1.39, -1.965], [-7.861, 0.049, -1.965], [-9.826, -4.171, -1.965], [-3.93, -5.512, -1.965], [-1.965, 1.39, -1.965], [-3.93, 0.049, -1.965], [-5.896, -4.171, -1.965], [-3.93, -11.073, -1.965], [-1.965, -4.171, -1.965], [-7.861, -6.951, 0.0], [-5.896, 2.732, 0.0], [-7.861, -1.39, 0.0], [-9.826, -2.83, 0.0], [-3.93, -6.951, 0.0], [-5.896, -8.391, 0.0], [-3.93, -1.39, 0.0], [-5.896, -2.83, 0.0], [-7.861, 4.171, 0.0], [-1.965, -2.83, 0.0], [-7.861, -5.512, 1.965], [-5.896, 1.39, 1.965], [-7.861, 0.049, 1.965], [-9.826, -4.171, 1.965], [-3.93, -5.512, 1.965], [-1.965, 1.39, 1.965], [-3.93, 0.049, 1.965], [-5.896, -4.171, 1.965], [-3.93, -11.073, 1.965], [-1.965, -4.171, 1.965], [-7.861, -6.951, 3.931], [-5.896, 2.732, 3.931], [-7.861, -1.39, 3.931], [-9.826, -2.83, 3.931], [-3.93, -6.951, 3.931], [-5.896, -8.391, 3.931], [-3.93, -1.39, 3.931], [-5.896, -2.83, 3.931], [-7.861, 4.171, 3.931], [-1.965, -2.83, 3.931], [-7.88, -5.522, 5.912], [-5.953, 1.396, 5.88], [-7.916, 0.044, 5.897], [-9.856, -4.208, 5.883], [-3.957, -5.498, 5.873], [-2.026, 1.376, 5.885], [-3.986, 0.05, 5.89], [-5.922, -4.166, 5.892], [-3.988, -11.087, 5.929], [-2.008, -4.148, 5.905], [-3.99, -7.08, 7.723], [-4.013, -1.328, 7.896], [-7.93, -1.422, 7.845], [-7.922, -6.943, 7.9], [-7.952, 4.241, 7.967], [-5.995, 2.806, 7.79], [-5.939, -2.82, 7.86], [-2.04, -2.771, 7.865], [-9.871, -2.9, 7.857], [-5.987, -8.427, 7.862], [-4.014, -5.612, 9.575], [-3.969, 0.262, 9.76], [-7.881, -5.487, 9.87], [-7.921, 0.082, 9.766], [-5.886, -4.217, 9.789], [-2.107, -4.26, 9.728], [-6.041, 1.531, 9.758], [-9.941, -4.212, 9.86], [-0.205, -0.001, 10.111], [-2.014, 1.573, 9.926], [-6.664, 3.008, 11.636], [-7.631, -1.45, 11.634], [-5.445, -2.895, 11.67], [-3.608, -1.068, 11.792], [-3.936, -6.724, 11.893], [-2.814, -3.431, 11.851], [-9.514, -3.042, 11.872], [-4.226, 2.172, 12.247], [-8.729, -6.287, 12.14], [-5.776, -8.448, 12.151], [-6.42, -5.521, 12.368], [-0.961, -1.237, 12.249], [-8.349, 1.389, 12.664], [-0.71, 0.798, 13.544], [-4.03, -4.961, 13.694], [-3.055, 0.493, 13.73], [-7.165, -0.42, 13.766], [-3.313, -8.435, 13.742], [-10.506, -6.106, 13.881], [-5.811, 1.56, 14.02], [-6.099, -3.581, 13.892], [-4.979, -1.431, 13.946], [-8.535, -4.173, 13.951], [-5.447, -6.977, 14.085], [-7.865, 3.046, 14.226], [-7.882, -7.437, 14.406], [-9.542, -0.746, 14.238], [-2.43, -2.835, 14.381], [-7.306, -2.147, 15.424], [-5.695, -8.929, 15.449], [-1.118, -0.734, 15.477], [-6.532, -5.337, 15.524], [-8.168, 1.142, 15.598], [-4.146, 1.742, 15.906], [-8.94, -5.814, 15.883], [-3.485, -1.145, 15.878], [-9.636, -2.532, 15.816], [-2.666, -4.721, 15.832], [-4.042, -6.763, 16.084], [-4.738, -3.342, 16.11], [-10.985, -4.465, 16.125], [-5.734, -0.085, 16.352], [-6.529, 3.314, 16.239], [-7.16, -7.298, 17.404], [-8.09, -3.915, 17.399], [-2.535, 0.54, 17.513], [-8.535, -0.736, 17.568], [-1.624, -2.761, 17.474], [-4.966, -8.563, 17.759], [-5.706, -5.203, 17.777], [-0.269, -0.716, 17.775], [-6.472, -2.066, 17.812], [-7.309, 1.42, 17.818], [-10.507, -2.605, 18.137], [-3.339, -4.908, 18.106], [-9.723, -6.007, 18.178], [-4.192, -1.545, 18.214], [-5.013, 1.826, 18.218], [-6.454, -8.846, 19.672], [-7.241, -5.487, 19.627], [-1.745, -1.04, 19.715], [-7.915, -2.307, 19.757], [-8.769, 1.101, 19.67], [-2.14, -6.432, 19.686], [-2.92, -3.085, 19.683], [-9.316, -4.187, 19.694], [-3.81, 0.293, 19.786], [-4.582, 3.644, 19.72], [-4.647, -6.789, 19.632], [-5.338, -3.549, 19.71], [-3.881, -10.13, 19.654], [-6.206, -0.167, 19.856], [-7.024, 3.196, 19.755], [-10.462, -2.64, 21.206], [-3.351, -4.895, 21.255], [-9.748, -5.948, 21.301], [-4.136, -1.58, 21.283], [-5.002, 1.848, 21.329], [-4.996, -8.511, 21.552], [-5.734, -5.235, 21.605], [-0.274, -0.759, 21.596], [-6.466, -2.004, 21.685], [-7.294, 1.416, 21.642], [-8.649, -0.635, 21.919], [-1.502, -2.884, 21.849], [-7.943, -4.019, 21.979], [-2.47, 0.606, 21.968], [-7.153, -7.216, 21.814]]}}, {"contact_face": "(10-10)", "contact_strains_percent": [2.8, -6.2], "area_angstrom2": 87.4, "formula": "As25Ga55P27Pd64Si25", "electron_barrier_eV": 1.23, "hole_barrier_eV": 0.58, "interface_energy_J_per_m2": 0.94, "rough_electron_barriers_at_the_semiconductors_upper_and_lower_faces_from_the_field_in_its_middle_eV": [1.32, 1.15], "k_mesh": [4, 2, 1], "largest_force_eV_per_angstrom": 0.112, "relaxation_settled": true, "thickest_mixed_layer_angstrom": 2.1, "contact_atoms": 89, "contact_atoms_over_3.6_angstrom_from_the_semiconductors": 56, "structure_from_the_learned_potential": {"lattice_angstrom": [[3.93, 5.561, 0.0], [-11.791, 5.561, 0.0], [6.732, 0.201, 40.699]], "species": ["Pd", "Pd", "Pd", "Pd", "Pd", "Pd", "Pd", "Pd", "Si", "Si", "Ga", "Pd", "Pd", "Pd", "Pd", "Pd", "Pd", "Pd", "Pd", "P", "P", "Ga", "P", "Ga", "Ga", "As", "Ga", "Ga", "Ga", "Ga", "As", "As", "As", "P", "Ga", "P", "P", "P", "Ga", "Ga", "Ga", "Ga", "Ga", "Ga", "Ga", "As", "As", "As", "As", "Ga", "P", "Ga", "P", "Ga", "P", "Ga", "P", "As", "Ga", "As", "Ga", "As", "Ga", "As", "Ga", "Ga", "P", "Ga", "P", "Ga", "P", "Ga", "P", "As", "Ga", "As", "Ga", "As", "Ga", "As", "Ga", "Ga", "P", "Ga", "P", "Ga", "P", "Ga", "P", "As", "Ga", "As", "Ga", "As", "Ga", "As", "Ga", "Ga", "P", "Ga", "P", "Ga", "P", "Ga", "P", "As", "As", "As", "Ga", "Ga", "As", "Ga", "Ga", "Ga", "P", "Ga", "Ga", "P", "P", "Ga", "P", "As", "Pd", "Ga", "Ga", "Pd", "Pd", "Pd", "Pd", "Si", "Pd", "Si", "Pd", "Pd", "Si", "Ga", "Pd", "Pd", "Pd", "Pd", "Pd", "Pd", "Pd", "Pd", "Si", "Si", "Si", "Si", "Pd", "Pd", "Pd", "Pd", "Pd", "Pd", "Pd", "Pd", "Si", "Si", "Si", "Si", "Pd", "Pd", "Pd", "Pd", "Pd", "Pd", "Pd", "Pd", "Si", "Si", "Si", "Si", "Pd", "Pd", "Pd", "Pd", "Pd", "Pd", "Pd", "Pd", "Si", "Si", "Si", "Si", "Pd", "Pd", "Pd", "Pd", "Pd", "Pd", "Pd", "Pd", "Si", "Si", "Si", "Si"], "cartesian_positions_angstrom": [[-5.625, 6.599, -17.453], [1.098, 5.102, -17.343], [-0.666, 2.61, -17.336], [-3.574, 9.456, -17.347], [3.455, 5.549, -16.222], [-3.368, 6.819, -16.006], [1.622, 2.728, -15.808], [-5.225, 4.19, -15.76], [-5.244, 8.474, -15.92], [-0.342, 4.36, -15.633], [-7.168, 5.845, -15.738], [-0.597, 6.895, -15.499], [-2.574, 3.686, -15.576], [-9.57, 5.328, -15.54], [-7.509, 8.502, -15.468], [-0.599, 2.107, -14.299], [-3.651, 9.119, -14.294], [1.386, 5.221, -14.249], [-5.547, 6.897, -14.065], [-2.826, 1.939, -14.026], [-2.243, 7.214, -13.831], [-3.634, 5.214, -13.876], [-9.891, 7.107, -13.766], [-7.665, 10.752, -13.861], [-7.784, 6.053, -13.254], [0.05, 4.342, -12.079], [-5.96, 8.082, -11.894], [-1.916, 2.809, -11.837], [-1.956, 8.341, -11.725], [-9.916, 8.36, -11.688], [-7.833, 9.636, -11.736], [-7.954, 4.119, -11.711], [-3.923, 4.202, -11.702], [-1.925, 1.392, -9.906], [0.032, 5.596, -9.958], [-1.948, 6.938, -9.811], [-9.833, 6.954, -9.785], [-5.902, 6.945, -9.789], [-7.838, 11.163, -9.836], [-3.934, 5.649, -9.767], [-7.869, 5.628, -9.747], [-1.937, 2.73, -7.91], [-1.948, 8.288, -7.853], [-5.912, 8.301, -7.843], [-9.838, 8.307, -7.838], [0.008, 4.196, -7.927], [-7.87, 9.737, -7.856], [-3.912, 4.157, -7.851], [-7.86, 4.146, -7.831], [-7.861, 5.612, -5.884], [-5.894, 6.944, -5.889], [-3.922, 5.603, -5.892], [-1.96, 6.945, -5.891], [-0.005, 0.052, -5.892], [-9.829, 6.951, -5.887], [0.005, 5.6, -5.919], [-1.963, 1.398, -5.919], [-7.861, 4.171, -3.931], [-5.896, 8.293, -3.931], [-3.93, 4.171, -3.931], [-1.965, 8.293, -3.931], [-7.861, 9.732, -3.931], [-9.826, 8.293, -3.931], [0.0, 4.171, -3.931], [-1.965, 2.732, -3.931], [-7.861, 5.61, -1.965], [-5.896, 6.951, -1.965], [-3.93, 5.61, -1.965], [-1.965, 6.951, -1.965], [0.0, 0.049, -1.965], [-9.826, 6.951, -1.965], [0.0, 5.61, -1.965], [-1.965, 1.39, -1.965], [-7.861, 4.171, 0.0], [-5.896, 8.293, 0.0], [-3.93, 4.171, 0.0], [-1.965, 8.293, 0.0], [-7.861, 9.732, 0.0], [-9.826, 8.293, 0.0], [0.0, 4.171, 0.0], [-1.965, 2.732, 0.0], [-7.861, 5.61, 1.965], [-5.896, 6.951, 1.965], [-3.93, 5.61, 1.965], [-1.965, 6.951, 1.965], [0.0, 0.049, 1.965], [-9.826, 6.951, 1.965], [0.0, 5.61, 1.965], [-1.965, 1.39, 1.965], [-7.861, 4.171, 3.931], [-5.896, 8.293, 3.931], [-3.93, 4.171, 3.931], [-1.965, 8.293, 3.931], [-7.861, 9.732, 3.931], [-9.826, 8.293, 3.931], [0.0, 4.171, 3.931], [-1.965, 2.732, 3.931], [-7.868, 5.611, 5.896], [-5.912, 6.965, 5.883], [-3.955, 5.628, 5.844], [-1.979, 6.923, 5.834], [-0.002, -0.011, 5.998], [-9.839, 6.933, 5.883], [0.02, 5.63, 5.884], [-1.939, 1.393, 5.972], [-3.954, 4.093, 7.708], [0.036, 4.2, 7.837], [-7.888, 4.177, 7.862], [-2.017, 8.293, 7.742], [-9.824, 8.257, 7.85], [-7.872, 9.726, 8.073], [-5.914, 8.28, 7.877], [-1.933, 2.775, 7.964], [-3.982, 5.574, 9.571], [-2.027, 6.906, 9.64], [-7.824, 5.652, 9.799], [-0.16, 5.475, 9.902], [-9.86, 6.891, 9.802], [-5.833, 6.96, 9.852], [-7.668, 10.818, 10.405], [-1.892, 2.239, 10.366], [-3.446, 3.849, 11.356], [1.776, 5.688, 11.385], [1.847, 3.025, 11.435], [-2.736, 8.088, 11.533], [-0.58, 3.804, 11.762], [-5.354, 8.198, 11.795], [-7.497, 4.905, 12.096], [-7.718, 9.557, 12.644], [-7.107, 7.139, 12.974], [-2.511, 5.649, 13.136], [-0.166, 5.886, 13.059], [-4.714, 2.708, 13.162], [-9.447, 6.914, 13.325], [-5.468, 10.022, 13.408], [-2.26, 3.017, 13.568], [-0.413, 1.25, 13.51], [-5.214, 5.537, 13.576], [1.557, 4.089, 13.703], [-3.454, 8.354, 13.932], [-5.919, 8.026, 14.874], [-7.638, 5.537, 14.941], [1.097, 6.599, 14.937], [-0.752, 4.259, 15.004], [0.884, 2.308, 15.252], [-5.845, 3.936, 15.331], [3.006, 5.229, 15.293], [-3.908, 6.454, 15.311], [-3.436, 3.988, 15.69], [-10.324, 5.252, 15.513], [-1.538, 6.993, 15.515], [-8.502, 8.402, 15.631], [-1.117, 2.08, 16.834], [-4.075, 8.968, 16.9], [1.072, 4.624, 16.973], [-5.817, 6.034, 16.925], [-1.401, 4.582, 17.278], [-8.353, 5.879, 17.241], [0.368, 7.147, 17.226], [-6.479, 8.597, 17.18], [-3.15, 6.187, 17.611], [-10.235, 7.312, 17.551], [-5.301, 3.236, 17.636], [-8.071, 10.39, 17.644], [-0.29, 3.439, 19.16], [-7.139, 4.984, 19.18], [1.74, 6.406, 19.123], [-5.239, 7.663, 19.143], [-4.815, 5.232, 19.096], [0.123, 1.0, 19.332], [-2.92, 8.034, 19.252], [2.024, 3.857, 19.091], [-2.972, 3.635, 19.054], [-9.822, 4.943, 19.339], [-0.977, 6.361, 19.282], [-7.936, 7.777, 19.019], [-3.278, 6.052, 20.746], [-10.068, 7.582, 20.74], [-5.17, 3.4, 20.72], [-8.204, 10.138, 20.781], [-1.554, 4.382, 21.061], [-8.39, 5.907, 21.121], [0.532, 7.385, 21.016], [-6.413, 8.598, 21.074], [-5.945, 6.136, 21.484], [-0.901, 1.897, 21.476], [-3.923, 8.847, 21.357], [0.889, 4.821, 21.284], [-3.475, 4.105, 22.765], [-10.578, 5.623, 22.895], [-1.612, 7.022, 22.814], [-8.334, 8.061, 22.743], [-3.957, 6.727, 23.041], [1.072, 2.564, 23.122], [-5.943, 3.855, 23.058], [2.816, 5.014, 23.063]]}, "structure_relaxed_in_r2scan": {"lattice_angstrom": [[3.93, 5.561, 0.0], [-11.791, 5.561, 0.0], [6.704, 0.243, 40.693]], "species": ["Pd", "Pd", "Pd", "Pd", "Pd", "Pd", "Pd", "Pd", "Si", "Si", "Ga", "Pd", "Pd", "Pd", "Pd", "Pd", "Pd", "Pd", "Pd", "P", "P", "Ga", "P", "Ga", "Ga", "As", "Ga", "Ga", "Ga", "Ga", "As", "As", "As", "P", "Ga", "P", "P", "P", "Ga", "Ga", "Ga", "Ga", "Ga", "Ga", "Ga", "As", "As", "As", "As", "Ga", "P", "Ga", "P", "Ga", "P", "Ga", "P", "As", "Ga", "As", "Ga", "As", "Ga", "As", "Ga", "Ga", "P", "Ga", "P", "Ga", "P", "Ga", "P", "As", "Ga", "As", "Ga", "As", "Ga", "As", "Ga", "Ga", "P", "Ga", "P", "Ga", "P", "Ga", "P", "As", "Ga", "As", "Ga", "As", "Ga", "As", "Ga", "Ga", "P", "Ga", "P", "Ga", "P", "Ga", "P", "As", "As", "As", "Ga", "Ga", "As", "Ga", "Ga", "Ga", "P", "Ga", "Ga", "P", "P", "Ga", "P", "As", "Pd", "Ga", "Ga", "Pd", "Pd", "Pd", "Pd", "Si", "Pd", "Si", "Pd", "Pd", "Si", "Ga", "Pd", "Pd", "Pd", "Pd", "Pd", "Pd", "Pd", "Pd", "Si", "Si", "Si", "Si", "Pd", "Pd", "Pd", "Pd", "Pd", "Pd", "Pd", "Pd", "Si", "Si", "Si", "Si", "Pd", "Pd", "Pd", "Pd", "Pd", "Pd", "Pd", "Pd", "Si", "Si", "Si", "Si", "Pd", "Pd", "Pd", "Pd", "Pd", "Pd", "Pd", "Pd", "Si", "Si", "Si", "Si", "Pd", "Pd", "Pd", "Pd", "Pd", "Pd", "Pd", "Pd", "Si", "Si", "Si", "Si"], "cartesian_positions_angstrom": [[-5.593, 6.579, -17.408], [1.091, 5.074, -17.382], [-0.646, 2.606, -17.342], [-3.571, 9.369, -17.319], [3.435, 5.557, -16.282], [-3.339, 6.828, -15.968], [1.644, 2.725, -15.873], [-5.209, 4.186, -15.768], [-5.253, 8.464, -15.89], [-0.374, 4.403, -15.668], [-7.182, 5.787, -15.754], [-0.568, 6.927, -15.496], [-2.56, 3.632, -15.578], [-9.609, 5.316, -15.518], [-7.52, 8.484, -15.471], [-0.529, 2.103, -14.327], [-3.669, 9.084, -14.255], [1.371, 5.183, -14.263], [-5.554, 6.872, -14.032], [-2.762, 1.889, -13.984], [-2.233, 7.183, -13.797], [-3.604, 5.196, -13.89], [-9.874, 7.171, -13.807], [-7.787, 10.689, -13.918], [-7.821, 6.048, -13.292], [0.037, 4.323, -12.064], [-5.938, 8.106, -11.867], [-1.953, 2.802, -11.845], [-1.96, 8.326, -11.713], [-9.91, 8.378, -11.674], [-7.814, 9.653, -11.736], [-7.94, 4.133, -11.695], [-3.952, 4.225, -11.691], [-1.953, 1.391, -9.905], [0.016, 5.576, -9.954], [-1.942, 6.947, -9.791], [-9.827, 6.961, -9.785], [-5.897, 6.95, -9.771], [-7.848, 11.181, -9.841], [-3.931, 5.665, -9.761], [-7.865, 5.65, -9.727], [-1.946, 2.718, -7.908], [-1.94, 8.288, -7.843], [-5.917, 8.315, -7.836], [-9.84, 8.311, -7.835], [-0.001, 4.193, -7.918], [-7.873, 9.753, -7.861], [-3.909, 4.165, -7.852], [-7.854, 4.151, -7.83], [-7.862, 5.616, -5.882], [-5.892, 6.95, -5.892], [-3.922, 5.605, -5.892], [-1.958, 6.948, -5.888], [-0.008, 0.054, -5.891], [-9.828, 6.955, -5.888], [0.003, 5.598, -5.916], [-1.966, 1.398, -5.914], [-7.861, 4.171, -3.931], [-5.896, 8.293, -3.931], [-3.93, 4.171, -3.931], [-1.965, 8.293, -3.931], [-7.861, 9.732, -3.931], [-9.826, 8.293, -3.931], [0.0, 4.171, -3.931], [-1.965, 2.732, -3.931], [-7.861, 5.61, -1.965], [-5.896, 6.951, -1.965], [-3.93, 5.61, -1.965], [-1.965, 6.951, -1.965], [0.0, 0.049, -1.965], [-9.826, 6.951, -1.965], [0.0, 5.61, -1.965], [-1.965, 1.39, -1.965], [-7.861, 4.171, 0.0], [-5.896, 8.293, 0.0], [-3.93, 4.171, 0.0], [-1.965, 8.293, 0.0], [-7.861, 9.732, 0.0], [-9.826, 8.293, 0.0], [0.0, 4.171, 0.0], [-1.965, 2.732, 0.0], [-7.861, 5.61, 1.965], [-5.896, 6.951, 1.965], [-3.93, 5.61, 1.965], [-1.965, 6.951, 1.965], [0.0, 0.049, 1.965], [-9.826, 6.951, 1.965], [0.0, 5.61, 1.965], [-1.965, 1.39, 1.965], [-7.861, 4.171, 3.931], [-5.896, 8.293, 3.931], [-3.93, 4.171, 3.931], [-1.965, 8.293, 3.931], [-7.861, 9.732, 3.931], [-9.826, 8.293, 3.931], [0.0, 4.171, 3.931], [-1.965, 2.732, 3.931], [-7.876, 5.609, 5.895], [-5.917, 6.962, 5.895], [-3.955, 5.636, 5.837], [-1.975, 6.928, 5.83], [0.004, -0.005, 5.987], [-9.837, 6.939, 5.883], [0.028, 5.642, 5.878], [-1.926, 1.402, 5.959], [-3.946, 4.099, 7.687], [0.045, 4.226, 7.832], [-7.894, 4.166, 7.861], [-2.01, 8.288, 7.737], [-9.829, 8.273, 7.836], [-7.871, 9.735, 8.057], [-5.925, 8.268, 7.891], [-1.921, 2.786, 7.946], [-3.967, 5.559, 9.564], [-2.016, 6.894, 9.619], [-7.869, 5.653, 9.793], [-0.129, 5.484, 9.926], [-9.887, 6.92, 9.802], [-5.84, 6.912, 9.871], [-7.654, 10.798, 10.415], [-1.902, 2.26, 10.334], [-3.414, 3.85, 11.338], [1.821, 5.708, 11.42], [1.842, 3.037, 11.461], [-2.756, 8.075, 11.503], [-0.594, 3.841, 11.777], [-5.346, 8.201, 11.804], [-7.479, 4.9, 12.087], [-7.702, 9.582, 12.662], [-7.093, 7.132, 12.974], [-2.532, 5.665, 13.148], [-0.183, 5.876, 13.107], [-4.727, 2.714, 13.137], [-9.422, 6.911, 13.31], [-5.442, 10.011, 13.407], [-2.271, 2.975, 13.536], [-0.38, 1.265, 13.576], [-5.215, 5.509, 13.614], [1.56, 4.075, 13.726], [-3.426, 8.344, 13.94], [-5.9, 8.021, 14.848], [-7.636, 5.508, 14.929], [1.127, 6.583, 14.95], [-0.765, 4.207, 14.991], [0.915, 2.299, 15.283], [-5.824, 3.907, 15.344], [3.02, 5.187, 15.307], [-3.89, 6.436, 15.315], [-3.425, 3.939, 15.661], [-10.318, 5.224, 15.494], [-1.509, 6.976, 15.539], [-8.473, 8.374, 15.633], [-1.122, 2.097, 16.895], [-4.067, 8.955, 16.892], [1.064, 4.622, 16.966], [-5.845, 6.058, 16.929], [-1.412, 4.564, 17.271], [-8.364, 5.855, 17.225], [0.387, 7.168, 17.219], [-6.457, 8.609, 17.167], [-3.176, 6.152, 17.606], [-10.224, 7.305, 17.56], [-5.285, 3.266, 17.65], [-8.056, 10.381, 17.653], [-0.272, 3.496, 19.176], [-7.171, 4.949, 19.17], [1.703, 6.359, 19.133], [-5.232, 7.693, 19.14], [-4.852, 5.254, 19.117], [0.077, 1.036, 19.31], [-2.923, 8.018, 19.23], [2.038, 3.842, 19.077], [-2.962, 3.644, 19.076], [-9.843, 4.982, 19.406], [-0.995, 6.392, 19.247], [-7.923, 7.778, 19.005], [-3.259, 6.033, 20.739], [-10.09, 7.588, 20.723], [-5.17, 3.372, 20.706], [-8.224, 10.163, 20.78], [-1.546, 4.383, 21.072], [-8.373, 5.95, 21.09], [0.503, 7.337, 21.031], [-6.415, 8.628, 21.063], [-5.944, 6.149, 21.46], [-0.941, 1.918, 21.453], [-3.911, 8.806, 21.36], [0.878, 4.829, 21.35], [-3.485, 4.078, 22.771], [-10.629, 5.676, 22.924], [-1.618, 7.023, 22.834], [-8.306, 8.035, 22.703], [-3.962, 6.712, 23.001], [1.105, 2.573, 23.109], [-5.962, 3.885, 23.003], [2.824, 4.987, 23.07]]}}, {"contact_face": "(10-10)", "contact_strains_percent": [2.8, -6.2], "area_angstrom2": 87.4, "formula": "As28Ga52P24Pd66Si31", "electron_barrier_eV": 1.19, "hole_barrier_eV": 0.62, "interface_energy_J_per_m2": 1.14, "k_mesh": [4, 2, 1], "largest_force_eV_per_angstrom": 0.07, "relaxation_settled": true, "thickest_mixed_layer_angstrom": 1.3, "contact_atoms": 97, "contact_atoms_over_3.6_angstrom_from_the_semiconductors": 69, "structure_from_the_learned_potential": {"lattice_angstrom": [[3.93, 5.561, 0.0], [-11.791, 5.561, 0.0], [2.542, -3.4, 41.357]], "species": ["Pd", "Pd", "Pd", "Pd", "Si", "Si", "Si", "Si", "Pd", "Pd", "Pd", "Pd", "Pd", "Si", "Si", "Si", "Pd", "Pd", "Pd", "Pd", "Pd", "Ga", "Pd", "Pd", "Pd", "As", "As", "Ga", "Ga", "As", "Ga", "As", "P", "P", "Ga", "P", "Ga", "P", "Ga", "Ga", "Ga", "Ga", "Ga", "Ga", "As", "As", "As", "As", "Ga", "P", "Ga", "P", "Ga", "P", "Ga", "P", "As", "Ga", "As", "Ga", "As", "Ga", "As", "Ga", "Ga", "P", "Ga", "P", "Ga", "P", "Ga", "P", "As", "Ga", "As", "Ga", "As", "Ga", "As", "Ga", "Ga", "P", "Ga", "P", "Ga", "P", "Ga", "P", "As", "Ga", "As", "Ga", "As", "Ga", "As", "Ga", "Ga", "P", "Ga", "P", "Ga", "P", "Ga", "P", "As", "As", "As", "As", "Ga", "Ga", "Ga", "Ga", "Ga", "Ga", "P", "Ga", "Ga", "P", "P", "P", "Ga", "As", "As", "Ga", "As", "Ga", "Ga", "As", "Pd", "Pd", "Pd", "Pd", "Pd", "Pd", "Si", "Si", "Pd", "Si", "Si", "Pd", "Pd", "Pd", "Pd", "Si", "Si", "Si", "Pd", "Pd", "Pd", "Pd", "Si", "Pd", "Pd", "Pd", "Pd", "Pd", "Pd", "Si", "Si", "Si", "Si", "Pd", "Pd", "Pd", "Pd", "Pd", "Pd", "Pd", "Pd", "Si", "Si", "Si", "Si", "Pd", "Pd", "Pd", "Pd", "Pd", "Pd", "Pd", "Pd", "Pd", "Pd", "Pd", "Pd", "Si", "Si", "Si", "Si", "Pd", "Pd", "Pd", "Pd", "Si", "Si", "Si", "Si", "Pd", "Pd", "Pd", "Pd"], "cartesian_positions_angstrom": [[1.714, 5.079, -16.166], [-5.019, 6.33, -16.115], [-3.16, 8.995, -15.827], [0.012, 2.025, -15.847], [-2.631, 6.446, -15.838], [-4.599, 3.838, -15.765], [-7.609, 10.717, -15.741], [-9.405, 8.147, -15.65], [-2.674, 2.374, -15.377], [-7.661, 6.49, -15.397], [-0.97, 4.767, -15.352], [-5.862, 9.141, -15.328], [-1.175, 7.538, -14.284], [-8.147, 4.659, -13.977], [0.652, 5.971, -14.002], [-5.884, 7.135, -13.909], [-9.948, 6.242, -13.849], [1.222, 3.638, -13.774], [2.996, 5.875, -13.748], [-5.672, 4.692, -13.703], [-3.608, 6.558, -13.589], [-1.137, 2.86, -13.495], [-7.882, 8.482, -13.463], [-1.236, 5.292, -12.532], [-3.135, 2.037, -12.208], [-7.247, 10.444, -12.058], [-3.666, 4.542, -12.061], [-1.922, 7.849, -11.908], [-9.631, 7.858, -11.84], [-7.621, 4.06, -11.738], [-5.851, 8.318, -11.707], [0.028, 3.556, -11.313], [-2.037, 1.497, -10.034], [-5.892, 6.98, -9.775], [3.848, 5.74, -9.863], [-1.916, 6.901, -9.736], [-3.923, 5.626, -9.848], [-9.742, 6.897, -9.712], [0.07, 5.574, -9.82], [-7.795, 5.585, -9.775], [-1.997, 2.699, -7.96], [-1.93, 8.28, -7.82], [-5.906, 8.33, -7.831], [-9.798, 8.332, -7.82], [-7.862, 9.786, -7.919], [-3.931, 4.176, -7.89], [-7.829, 4.135, -7.833], [-0.01, 4.129, -7.84], [-7.855, 5.61, -5.888], [-5.895, 6.956, -5.891], [-3.923, 5.603, -5.907], [-1.954, 6.932, -5.873], [-0.01, 0.06, -5.907], [-9.816, 6.948, -5.886], [0.009, 5.589, -5.895], [-1.976, 1.4, -5.929], [-7.861, 4.171, -3.931], [-5.896, 8.293, -3.931], [-3.93, 4.171, -3.931], [-1.965, 8.293, -3.931], [-7.861, 9.732, -3.931], [-9.826, 8.293, -3.931], [0.0, 4.171, -3.931], [-1.965, 2.732, -3.931], [-7.861, 5.61, -1.965], [-5.896, 6.951, -1.965], [-3.93, 5.61, -1.965], [-1.965, 6.951, -1.965], [0.0, 0.049, -1.965], [-9.826, 6.951, -1.965], [0.0, 5.61, -1.965], [-1.965, 1.39, -1.965], [-7.861, 4.171, 0.0], [-5.896, 8.293, 0.0], [-3.93, 4.171, 0.0], [-1.965, 8.293, 0.0], [-7.861, 9.732, 0.0], [-9.826, 8.293, 0.0], [0.0, 4.171, 0.0], [-1.965, 2.732, 0.0], [-7.861, 5.61, 1.965], [-5.896, 6.951, 1.965], [-3.93, 5.61, 1.965], [-1.965, 6.951, 1.965], [0.0, 0.049, 1.965], [-9.826, 6.951, 1.965], [0.0, 5.61, 1.965], [-1.965, 1.39, 1.965], [-7.861, 4.171, 3.931], [-5.896, 8.293, 3.931], [-3.93, 4.171, 3.931], [-1.965, 8.293, 3.931], [-7.861, 9.732, 3.931], [-9.826, 8.293, 3.931], [0.0, 4.171, 3.931], [-1.965, 2.732, 3.931], [-7.871, 5.597, 5.901], [-5.909, 6.942, 5.893], [-3.951, 5.596, 5.913], [-1.981, 6.939, 5.903], [0.012, 0.035, 5.911], [-9.821, 6.953, 5.911], [0.005, 5.618, 5.874], [-1.956, 1.384, 5.86], [0.027, 4.175, 7.82], [-7.885, 4.156, 7.877], [-3.966, 4.127, 7.886], [-7.846, 9.744, 7.919], [-1.951, 2.774, 7.764], [-5.905, 8.274, 7.856], [-2.011, 8.272, 7.877], [-9.799, 8.295, 7.889], [0.034, 5.693, 9.706], [-7.844, 11.264, 9.855], [-1.956, 1.46, 9.705], [-7.895, 5.595, 9.847], [-3.977, 5.485, 9.907], [-5.909, 6.889, 9.803], [-2.01, 6.861, 9.815], [-9.792, 6.998, 9.901], [-1.864, 2.94, 11.502], [0.128, 4.32, 11.66], [-7.819, 4.005, 11.735], [-6.034, 8.199, 11.75], [-7.862, 9.854, 11.902], [-9.773, 8.238, 11.99], [-2.268, 7.608, 12.039], [-3.892, 4.262, 12.139], [-0.474, 1.163, 12.882], [-0.466, 5.615, 13.719], [-7.419, 7.068, 13.672], [-5.524, 10.0, 13.756], [-2.466, 2.831, 13.983], [-3.259, 6.061, 13.811], [-7.08, 4.717, 13.995], [-5.172, 7.389, 14.078], [-5.238, 3.114, 14.062], [-0.132, 3.291, 14.259], [1.747, 5.961, 14.28], [-10.063, 7.373, 14.386], [-8.311, 9.859, 14.428], [-5.46, 5.524, 15.733], [-3.581, 8.391, 15.601], [-1.794, 6.766, 15.687], [-10.556, 5.336, 15.838], [-3.687, 3.912, 15.946], [1.314, 4.142, 16.163], [-0.656, 1.428, 15.997], [-8.224, 5.648, 16.025], [-1.393, 4.38, 16.078], [-8.6, 8.104, 16.121], [-6.272, 8.413, 16.027], [0.502, 6.931, 16.126], [-10.245, 7.142, 17.586], [-3.289, 6.027, 17.42], [-8.132, 10.114, 17.538], [-5.398, 3.024, 17.408], [-0.264, 3.168, 17.934], [-5.079, 7.483, 17.911], [1.879, 6.135, 17.978], [-7.027, 4.692, 17.892], [-7.57, 7.275, 18.239], [-0.667, 5.828, 18.397], [-5.506, 9.951, 18.305], [-2.767, 3.209, 18.216], [1.732, 3.857, 19.415], [-3.17, 7.987, 19.502], [-0.073, 0.829, 19.68], [-5.045, 5.116, 19.405], [-9.427, 6.84, 19.892], [-2.645, 5.345, 19.772], [-7.573, 9.444, 19.864], [-4.628, 2.606, 19.768], [-7.655, 5.243, 20.227], [-0.939, 3.635, 20.211], [-5.822, 7.849, 20.255], [1.183, 6.733, 20.211], [1.133, 2.248, 21.764], [-3.81, 6.28, 21.717], [3.034, 4.788, 21.824], [-5.742, 3.544, 21.733], [-7.993, 7.574, 21.955], [-1.126, 6.28, 21.622], [-6.031, 10.457, 21.702], [-3.053, 3.483, 22.005], [-6.117, 5.999, 21.885], [0.726, 4.691, 21.548], [-4.128, 8.797, 21.667], [-1.184, 1.806, 21.88], [-7.742, 5.016, 23.366], [-0.677, 3.878, 23.3], [-5.651, 7.998, 23.306], [1.046, 6.367, 23.336], [-9.538, 6.601, 23.685], [-2.498, 5.417, 23.677], [-7.368, 9.609, 23.714], [-4.565, 2.496, 23.649], [-5.037, 5.14, 24.001], [1.977, 3.554, 24.132], [-3.029, 7.825, 24.041], [-0.21, 0.996, 23.971]]}, "structure_relaxed_in_r2scan": {"lattice_angstrom": [[3.93, 5.561, 0.0], [-11.791, 5.561, 0.0], [2.537, -3.356, 41.362]], "species": ["Pd", "Pd", "Pd", "Pd", "Si", "Si", "Si", "Si", "Pd", "Pd", "Pd", "Pd", "Pd", "Si", "Si", "Si", "Pd", "Pd", "Pd", "Pd", "Pd", "Ga", "Pd", "Pd", "Pd", "As", "As", "Ga", "Ga", "As", "Ga", "As", "P", "P", "Ga", "P", "Ga", "P", "Ga", "Ga", "Ga", "Ga", "Ga", "Ga", "As", "As", "As", "As", "Ga", "P", "Ga", "P", "Ga", "P", "Ga", "P", "As", "Ga", "As", "Ga", "As", "Ga", "As", "Ga", "Ga", "P", "Ga", "P", "Ga", "P", "Ga", "P", "As", "Ga", "As", "Ga", "As", "Ga", "As", "Ga", "Ga", "P", "Ga", "P", "Ga", "P", "Ga", "P", "As", "Ga", "As", "Ga", "As", "Ga", "As", "Ga", "Ga", "P", "Ga", "P", "Ga", "P", "Ga", "P", "As", "As", "As", "As", "Ga", "Ga", "Ga", "Ga", "Ga", "Ga", "P", "Ga", "Ga", "P", "P", "P", "Ga", "As", "As", "Ga", "As", "Ga", "Ga", "As", "Pd", "Pd", "Pd", "Pd", "Pd", "Pd", "Si", "Si", "Pd", "Si", "Si", "Pd", "Pd", "Pd", "Pd", "Si", "Si", "Si", "Pd", "Pd", "Pd", "Pd", "Si", "Pd", "Pd", "Pd", "Pd", "Pd", "Pd", "Si", "Si", "Si", "Si", "Pd", "Pd", "Pd", "Pd", "Pd", "Pd", "Pd", "Pd", "Si", "Si", "Si", "Si", "Pd", "Pd", "Pd", "Pd", "Pd", "Pd", "Pd", "Pd", "Pd", "Pd", "Pd", "Pd", "Si", "Si", "Si", "Si", "Pd", "Pd", "Pd", "Pd", "Si", "Si", "Si", "Si", "Pd", "Pd", "Pd", "Pd"], "cartesian_positions_angstrom": [[1.681, 5.119, -16.171], [-5.023, 6.319, -16.089], [-3.174, 9.002, -15.803], [-0.008, 2.029, -15.888], [-2.634, 6.43, -15.828], [-4.621, 3.827, -15.766], [-7.635, 10.738, -15.783], [-9.433, 8.164, -15.676], [-2.7, 2.376, -15.365], [-7.681, 6.47, -15.423], [-0.959, 4.772, -15.329], [-5.869, 9.164, -15.336], [-1.188, 7.526, -14.282], [-8.176, 4.686, -13.952], [0.66, 5.972, -13.971], [-5.894, 7.13, -13.955], [-9.951, 6.266, -13.864], [1.254, 3.628, -13.787], [3.011, 5.87, -13.769], [-5.686, 4.694, -13.673], [-3.638, 6.588, -13.558], [-1.069, 2.835, -13.558], [-7.866, 8.446, -13.449], [-1.282, 5.298, -12.528], [-3.051, 2.077, -12.229], [-7.257, 10.435, -12.059], [-3.683, 4.552, -12.038], [-1.894, 7.839, -11.89], [-9.642, 7.87, -11.824], [-7.59, 4.052, -11.719], [-5.854, 8.333, -11.72], [-0.003, 3.553, -11.316], [-2.069, 1.464, -10.002], [-5.881, 6.995, -9.776], [3.844, 5.73, -9.87], [-1.913, 6.89, -9.719], [-3.939, 5.626, -9.853], [-9.748, 6.892, -9.705], [0.066, 5.546, -9.784], [-7.789, 5.592, -9.778], [-2.005, 2.677, -7.949], [-1.923, 8.286, -7.814], [-5.9, 8.342, -7.833], [-9.793, 8.327, -7.81], [-7.86, 9.792, -7.915], [-3.923, 4.186, -7.88], [-7.819, 4.149, -7.834], [-0.018, 4.109, -7.825], [-7.85, 5.614, -5.888], [-5.892, 6.965, -5.895], [-3.926, 5.609, -5.905], [-1.952, 6.938, -5.873], [-0.011, 0.06, -5.909], [-9.814, 6.948, -5.884], [0.006, 5.59, -5.895], [-1.98, 1.395, -5.919], [-7.861, 4.171, -3.931], [-5.896, 8.293, -3.931], [-3.93, 4.171, -3.931], [-1.965, 8.293, -3.931], [-7.861, 9.732, -3.931], [-9.826, 8.293, -3.931], [0.0, 4.171, -3.931], [-1.965, 2.732, -3.931], [-7.861, 5.61, -1.965], [-5.896, 6.951, -1.965], [-3.93, 5.61, -1.965], [-1.965, 6.951, -1.965], [0.0, 0.049, -1.965], [-9.826, 6.951, -1.965], [0.0, 5.61, -1.965], [-1.965, 1.39, -1.965], [-7.861, 4.171, 0.0], [-5.896, 8.293, 0.0], [-3.93, 4.171, 0.0], [-1.965, 8.293, 0.0], [-7.861, 9.732, 0.0], [-9.826, 8.293, 0.0], [0.0, 4.171, 0.0], [-1.965, 2.732, 0.0], [-7.861, 5.61, 1.965], [-5.896, 6.951, 1.965], [-3.93, 5.61, 1.965], [-1.965, 6.951, 1.965], [0.0, 0.049, 1.965], [-9.826, 6.951, 1.965], [0.0, 5.61, 1.965], [-1.965, 1.39, 1.965], [-7.861, 4.171, 3.931], [-5.896, 8.293, 3.931], [-3.93, 4.171, 3.931], [-1.965, 8.293, 3.931], [-7.861, 9.732, 3.931], [-9.826, 8.293, 3.931], [0.0, 4.171, 3.931], [-1.965, 2.732, 3.931], [-7.874, 5.598, 5.904], [-5.911, 6.947, 5.891], [-3.953, 5.601, 5.914], [-1.98, 6.944, 5.905], [0.016, 0.037, 5.913], [-9.82, 6.962, 5.911], [0.006, 5.624, 5.874], [-1.951, 1.388, 5.855], [0.032, 4.191, 7.818], [-7.891, 4.166, 7.878], [-3.965, 4.143, 7.882], [-7.845, 9.753, 7.913], [-1.953, 2.789, 7.749], [-5.91, 8.27, 7.862], [-2.012, 8.281, 7.875], [-9.8, 8.302, 7.892], [0.047, 5.72, 9.698], [-7.848, 11.273, 9.851], [-1.947, 1.486, 9.677], [-7.904, 5.604, 9.852], [-3.967, 5.493, 9.92], [-5.913, 6.89, 9.804], [-2.0, 6.872, 9.803], [-9.803, 7.005, 9.891], [-1.844, 2.94, 11.518], [0.13, 4.347, 11.649], [-7.833, 3.993, 11.718], [-6.055, 8.217, 11.751], [-7.904, 9.851, 11.869], [-9.815, 8.227, 12.006], [-2.258, 7.607, 12.042], [-3.888, 4.263, 12.143], [-0.443, 1.124, 12.887], [-0.419, 5.618, 13.732], [-7.418, 7.01, 13.646], [-5.51, 9.972, 13.786], [-2.443, 2.825, 13.973], [-3.218, 6.057, 13.85], [-7.069, 4.679, 14.003], [-5.169, 7.355, 14.048], [-5.23, 3.093, 14.086], [-0.108, 3.273, 14.254], [1.777, 5.973, 14.289], [-10.048, 7.361, 14.427], [-8.3, 9.839, 14.427], [-5.434, 5.498, 15.702], [-3.59, 8.356, 15.597], [-1.761, 6.736, 15.715], [-10.505, 5.296, 15.857], [-3.664, 3.896, 15.933], [1.317, 4.159, 16.209], [-0.635, 1.393, 16.0], [-8.181, 5.672, 16.021], [-1.392, 4.348, 16.064], [-8.608, 8.119, 16.144], [-6.285, 8.332, 16.003], [0.527, 6.961, 16.126], [-10.242, 7.148, 17.588], [-3.319, 6.017, 17.418], [-8.124, 10.115, 17.536], [-5.41, 3.053, 17.381], [-0.267, 3.182, 17.946], [-5.123, 7.441, 17.938], [1.863, 6.128, 17.978], [-7.021, 4.735, 17.915], [-7.59, 7.314, 18.274], [-0.683, 5.835, 18.356], [-5.481, 9.906, 18.222], [-2.781, 3.228, 18.242], [1.758, 3.853, 19.446], [-3.203, 8.037, 19.457], [-0.09, 0.844, 19.66], [-5.054, 5.113, 19.436], [-9.456, 6.841, 19.903], [-2.645, 5.357, 19.753], [-7.534, 9.513, 19.858], [-4.66, 2.543, 19.731], [-7.686, 5.251, 20.229], [-0.934, 3.642, 20.229], [-5.825, 7.887, 20.285], [1.181, 6.708, 20.218], [1.113, 2.217, 21.773], [-3.79, 6.304, 21.705], [3.059, 4.825, 21.837], [-5.73, 3.504, 21.704], [-8.014, 7.569, 21.96], [-1.12, 6.226, 21.572], [-6.025, 10.454, 21.716], [-3.05, 3.485, 22.04], [-6.091, 5.979, 21.842], [0.76, 4.654, 21.585], [-4.116, 8.813, 21.684], [-1.199, 1.813, 21.89], [-7.726, 5.059, 23.344], [-0.686, 3.896, 23.32], [-5.668, 7.993, 23.282], [1.022, 6.384, 23.333], [-9.546, 6.612, 23.701], [-2.51, 5.412, 23.67], [-7.389, 9.603, 23.736], [-4.568, 2.513, 23.645], [-5.03, 5.135, 23.985], [1.969, 3.547, 24.111], [-3.018, 7.811, 23.996], [-0.228, 1.047, 24.008]]}}], "notes_on_the_results": {"notes": ["in 1 of its 3 cells the two crystals have mixed, so the interface isn't abrupt: the barrier there is that of the mixed layer found, and not of the contact's own crystal and face, and the interface energy includes the heat of that reaction, as far as this thin cell and short search let it go", "the search could add or remove atoms at the chemical potentials given, as if from a reservoir, and the interface energy includes what that gained; had the two crystals been their only source, with pure elements left over or the alloy's proportions shifted, the same cells would give 1.49 J/m², or less if those elements reacted in turn"]}, "run_times": ["structure search with the learned potential PET-MAD, 3 runs (196 to 239 atoms): 1,125 to 1,360 s each on 16 vCPUs (AMD EPYC).", "r²SCAN relaxation in our DFT code (239 atoms): 640 s on 60 vCPUs (Intel Xeon).", "r²SCAN single point in our DFT code (239 atoms): 1,365 s on 60 vCPUs (Intel Xeon).", "r²SCAN relaxation in our DFT code, 2 runs (196 to 201 atoms): 415 to 484 s each on 16 vCPUs (AMD EPYC).", "r²SCAN single point in our DFT code, 2 runs (196 to 201 atoms): 247 to 377 s each on 60 vCPUs (AMD EPYC, Intel Xeon)."]}